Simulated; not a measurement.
{"formula": "RbCdNiCl6", "space_group": "C2", "property": "Bader charges", "method": {"name": "r²SCAN+U+rVV10 (U = 2.4 eV on Ni), with Bader's analysis of the density", "program": "our DFT code", "known_error": "In our tests on over 100 crystals, our DFT code's and VASP's mean charges of an element differed by 0.01 e in the median, and by about 0.3 e at most, in perchlorates, where our DFT code's match a calculation with all the electrons."}, "notes": ["Sites are numbered by element in the order of the structure's list, and are given only where an element's atoms differ by 0.05 e or more.", "A Bader charge is not an oxidation state: in a salt it's usually smaller, and in an alloy it also counts how the atoms share the space.", "Our own script averages the atoms' charges, and gives any maximum of the density on a bond between two like atoms of a non-metal or metalloid to those atoms.", "The remaining notes are on the crystal's structure and ground state.", "In our tests on five chlorides and bromides, the gap in r²SCAN with a U was up to 1.5 eV too narrow.", "r²SCAN+U+rVV10 can choose the wrong magnetic order, or give one to a crystal that really has none."], "caution": "The crystal's structure or ground state is in some doubt; see the notes after the results.", "structure": {"cell": {"a": 6.699, "b": 10.595, "c": 7.204, "beta": 93.59}, "sites": [["Rb", "2a", 0, 0, 0], ["Cd", "2b", 0, 0.6788, 0.5], ["Ni", "2b", 0, 0.3254, 0.5], ["Cl", "4c", 0.1425, 0.4767, 0.6821], ["Cl", "4c", 0.1655, 0.1806, 0.6809], ["Cl", "4c", 0.2195, 0.8161, 0.715]], "relaxed_in": "r²SCAN+U+rVV10 (U = 2.4 eV on Ni)", "starting_structure": "a calculated one from the Alexandria database"}, "values": {"mean_charges_e": {"Rb": 0.89, "Cd": 1.22, "Ni": 1.19, "Cl": -0.55}, "charges_of_unlike_sites_e": {"Cl1": -0.5, "Cl2": -0.52, "Cl3": -0.63}, "mean_basin_volumes_Å3": {"Rb": 28.6, "Cd": 16.0, "Ni": 9.3, "Cl": 30.5}}, "ground_state": {"method": "r²SCAN+U+rVV10", "program": "our DFT code", "energy_above_hull_meV_per_atom": 120, "magnetic_order": "antiferromagnetic", "kind_of_order_is_decided_in_this_method": false}, "notes_on_the_results": {"notes": ["The basins leave out 7% of the cell, where the density is under 0.001 electrons per bohr³.", "The remaining notes are on the crystal's structure and ground state.", "The magnetic order is undecided, since the lowest states are too close to rank with confidence.", "The gap depends on the order: in r²SCAN+U+rVV10 and on the same k-points, another state, with a net moment of 1.0 μB per formula unit, has a gap that is 0.05 eV narrower."]}, "run_times": {"this_property": ["Our DFT code, r²SCAN+U+rVV10 single point with Bader charges (18 atoms, 96 k-points, spin-polarised): 1.9 min on 16 vCPUs (Intel Xeon)."]}}